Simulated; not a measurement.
{"material": "amorphous SiO₂/largely crystalline HfO₂ with an oxide layer of 75% Zr and 25% Ce", "family": "dipole layers between amorphous silica and largely crystalline hafnia", "design": {"dopant": "Ce", "codopant": "Zr", "share": 75}, "added_cations_1e14_per_cm2": {"Ce": 1.81, "Zr": 5.44}, "method": "Learned potentials made this structure. NEP89 quenched the two films, and PET-MAD relaxed them, and then, with every mass set to 25 u, melted the middle of the stack at 5000 K, held it at 3200 K for 4.5 ps, cooled it to 1400 K in 9 ps and then to 100 K, and relaxed it. r²SCAN at 500 eV (PAW, Γ point, dipole correction) then relaxed it for up to 12 steps, towards 0.12 eV/Å. Atoms tagged 0 stayed where the potentials put them, and those tagged 2 moved as one body. The undoped stacks' and crystalline oxides' values were calculated beforehand in the DFT code, with the same PAW files. A threshold shift is the vacuum step of a blank, which is the same stack with a layer of HfO₂, less this stack's.", "check_against_measurements": "This method missed its check: for six elements, differences between mean shifts were 0.32 V off, where 0.25 was allowed and predicting no change gives 0.44. That supports a large change's direction, and not its size. The other quantities are unchecked. No measured shift was compared for Ce. No measured shift was compared for Zr.", "limits": "There is no silicon channel, gate metal or fixed charge, and the layer was put at the interface by hand. The potentials have no explicit long-range electrostatics. PET-MAD's energies favour large dipoles more than r²SCAN's do, so it probably exaggerates differences between layers. The slab's free faces can set its gap. The melt's height is fixed by an assumed volume for each oxide, which the added thickness mostly repeats.", "note": "This is one small glass. Its step scatters from glass to glass by 0.6 to 1.2 V, depending on the layer, so only the mean of many is a prediction. A state's shares are as the DFT code divides it among the atoms, and another division would give other shares.", "zero_of_the_shifts": "The blank only adds HfO₂ to HfO₂, which should shift nothing, yet its vacuum step lies 0.26 ± 0.05 V from that of the stack with no layer, for an unknown cause. So the zero of these shifts is unsure by about that much, and those from the blank were mostly more negative than the measured ones.", "threshold_shift_of_all_cells_V": {"mean": -0.289, "standard_error": 0.06, "cells": 124, "mean_from_the_stack_with_no_layer": -0.02}, "r2SCAN": {"vacuum_step_hafnia_less_silica_eV": -1.45, "slab_gap_eV": 1.485, "highest_filled_state_shares": {"O": 0.96, "Si": 0.0, "Hf": 0.04, "Zr": 0.0, "Ce": 0.0}, "lowest_empty_state_shares": {"O": 0.03, "Si": 0.0, "Hf": 0.0, "Zr": 0.0, "Ce": 0.96}, "threshold_shift_V": 0.068, "largest_force_left_eV_per_angstrom": 0.894, "dopants": {"Ce": {"effective_coordination_number": 3.51, "oxygen_bond_angstrom": 2.131, "share_of_its_oxygens_on_Si": 0.0, "share_of_its_oxygens_on_Hf": 0.62}, "Zr": {"effective_coordination_number": 4.97, "oxygen_bond_angstrom": 2.055, "share_of_its_oxygens_on_Si": 0.2, "share_of_its_oxygens_on_Hf": 0.56}}, "Si_O_Si_bridges": 45, "oxygens_on_one_Si": 6, "O_O_bonds": 0}, "structure_from_the_learned_potentials": {"cell_angstrom": [10.5, 10.5, 29.0], "elements": "O O O O O O O O Si O Si O O O Si O Si O O Si O Si O O Si Si Si O O O Si O O O Si O Si O O O Si O O O O O O O O Si Si Si Si O Si O O O O Si O O Si O Si O Si O O O Si Si Hf O O Hf Hf O O O O Hf O O O O O Hf O Hf O O O O Hf O O Hf O Hf O Hf O O O O O O Hf O O O O Hf Hf Hf O Hf O O Hf O O O Hf O Hf O O O Hf Hf O O Hf O Hf O O O Hf O Hf O Zr O O O O Zr O O O Zr O O Ce Ce O Zr O O Zr O O O Zr O", "tags": "001010101101101100101000000111100101010101101000101000101111001110101011212122221212212111121121211212122211222212112122112122122122112111121211111111111111111111111111", "positions_angstrom": [[5.346, 7.885, 5.406], [6.791, 5.822, 5.806], [8.098, 9.721, 10.288], [0.037, 2.566, 6.622], [6.286, 5.145, 12.613], [3.437, 4.273, 8.041], [8.888, 4.653, 12.515], [1.665, 0.792, 5.653], [4.206, 7.549, 11.163], [7.531, 1.58, 10.286], [1.586, 2.216, 6.416], [7.245, 5.013, 9.875], [0.61, 9.235, 10.926], [2.336, 8.826, 7.152], [8.346, 0.511, 9.337], [1.723, 3.286, 9.873], [7.77, 0.373, 6.254], [4.191, 5.452, 5.782], [7.299, 2.555, 12.65], [1.474, 7.513, 7.628], [2.917, 2.419, 12.022], [8.383, 5.905, 6.076], [7.542, 0.557, 7.85], [5.347, 9.317, 7.602], [9.937, 8.491, 5.866], [5.214, 8.133, 8.717], [2.143, 9.734, 5.791], [0.82, 4.154, 12.083], [7.133, 0.013, 12.626], [4.131, 8.486, 9.833], [0.762, 0.298, 10.482], [5.153, 6.782, 7.801], [8.458, 3.424, 7.941], [2.463, 0.457, 10.384], [2.932, 2.97, 8.856], [5.126, 1.036, 11.638], [5.375, 6.476, 6.204], [7.547, 7.164, 11.444], [8.534, 5.994, 7.701], [2.769, 7.129, 11.724], [9.028, 3.075, 6.443], [3.888, 5.891, 14.386], [9.748, 4.765, 9.918], [8.937, 9.77, 5.955], [9.4, 7.668, 9.663], [9.098, 7.178, 5.329], [3.725, 9.862, 5.35], [1.899, 6.135, 6.849], [10.038, 0.585, 9.335], [8.52, 4.809, 8.811], [6.614, 5.816, 11.175], [2.922, 4.879, 6.61], [5.168, 9.394, 5.973], [10.449, 7.977, 7.32], [7.958, 8.129, 10.193], [0.84, 8.941, 5.087], [6.735, 7.976, 9.196], [0.473, 1.543, 11.514], [9.737, 2.666, 14.058], [1.459, 2.856, 11.426], [6.382, 10.398, 5.54], [2.355, 1.893, 7.802], [0.352, 7.703, 10.381], [4.168, 2.318, 9.657], [6.819, 1.306, 11.734], [8.192, 1.866, 5.746], [3.702, 1.454, 10.951], [2.261, 3.598, 5.818], [1.465, 7.312, 9.242], [8.988, 4.465, 5.591], [10.102, 5.073, 11.503], [8.411, 3.41, 13.499], [3.864, 2.47, 23.488], [1.28, 7.743, 14.461], [2.575, 4.223, 23.858], [1.97, 9.484, 19.539], [1.198, 4.222, 22.388], [0.076, 9.472, 22.092], [7.856, 5.965, 21.898], [7.85, 9.467, 21.897], [0.6, 0.599, 16.594], [3.861, 9.47, 23.489], [9.563, 5.821, 15.529], [5.329, 5.971, 22.09], [5.015, 7.72, 23.909], [6.569, 4.136, 20.286], [2.602, 9.47, 21.906], [3.256, 4.074, 17.046], [3.673, 0.473, 19.145], [0.213, 5.932, 19.798], [8.125, 0.987, 16.128], [7.82, 7.719, 23.85], [6.668, 7.998, 20.246], [6.514, 0.686, 20.323], [1.198, 7.723, 22.39], [1.299, 0.953, 20.182], [2.57, 0.72, 23.86], [9.354, 10.475, 17.286], [1.819, 3.861, 15.699], [3.866, 5.97, 23.486], [8.966, 1.425, 19.05], [6.45, 4.222, 22.383], [7.62, 9.458, 18.346], [10.261, 7.723, 23.913], [5.017, 4.221, 23.911], [2.572, 7.723, 23.862], [10.323, 9.549, 19.027], [5.265, 0.78, 15.155], [9.109, 9.47, 23.481], [2.606, 5.974, 21.905], [0.079, 2.473, 22.092], [5.325, 9.472, 22.093], [9.108, 7.123, 20.021], [9.111, 2.471, 23.482], [6.475, 2.068, 16.188], [0.628, 2.353, 15.44], [5.012, 0.722, 23.913], [3.046, 2.281, 19.772], [7.819, 0.723, 23.846], [10.259, 0.721, 23.91], [8.641, 9.008, 20.009], [7.524, 3.752, 14.886], [7.822, 4.224, 23.859], [1.301, 7.618, 20.22], [6.442, 0.722, 22.381], [7.853, 2.479, 21.898], [5.517, 9.924, 19.092], [0.082, 5.973, 22.097], [10.264, 4.22, 23.912], [10.048, 3.067, 17.098], [1.196, 0.722, 22.388], [9.111, 5.969, 23.484], [0.155, 5.755, 17.874], [2.291, 1.302, 14.812], [6.445, 7.722, 22.38], [2.279, 8.835, 17.614], [4.028, 7.381, 18.058], [6.413, 6.333, 15.735], [4.803, 8.35, 12.469], [2.604, 2.468, 21.906], [7.189, 2.432, 19.357], [5.326, 2.472, 22.093], [0.025, 2.731, 19.052], [9.17, 4.268, 19.351], [3.062, 7.479, 13.681], [3.942, 8.567, 19.634], [7.928, 6.363, 17.845], [2.836, 5.999, 17.25], [9.244, 8.622, 16.464], [5.702, 9.775, 13.796], [4.188, 3.478, 18.804], [5.124, 6.309, 10.691], [0.144, 6.605, 11.572], [7.231, 7.971, 16.586], [6.912, 8.779, 14.841], [5.376, 6.174, 18.707], [0.516, 7.164, 16.248], [3.09, 0.07, 16.103], [1.915, 2.645, 18.138], [8.822, 4.722, 16.986], [1.175, 4.117, 20.236], [3.778, 9.099, 14.725], [7.113, 6.009, 19.652], [5.987, 1.231, 17.982], [5.326, 8.769, 17.325], [7.249, 3.438, 17.591], [5.682, 5.042, 14.537], [4.883, 3.606, 15.881]]}, "structure_after_r2SCAN": {"cell_angstrom": [10.5, 10.5, 29.0], "elements": "O O O O O O O O Si O Si O O O Si O Si O O Si O Si O O Si Si Si O O O Si O O O Si O Si O O O Si O O O O O O O O Si Si Si Si O Si O O O O Si O O Si O Si O Si O O O Si Si Hf O O Hf Hf O O O O Hf O O O O O Hf O Hf O O O O Hf O O Hf O Hf O Hf O O O O O O Hf O O O O Hf Hf Hf O Hf O O Hf O O O Hf O Hf O O O Hf Hf O O Hf O Hf O O O Hf O Hf O Zr O O O O Zr O O O Zr O O Ce Ce O Zr O O Zr O O O Zr O", "tags": "001010101101101100101000000111100101010101101000101000101111001110101011212122221212212111121121211212122211222212112122112122122122112111121211111111111111111111111111", "positions_angstrom": [[5.346, 7.885, 5.406], [6.791, 5.822, 5.806], [8.107, 9.712, 10.294], [0.037, 2.566, 6.622], [6.193, 5.103, 12.535], [3.437, 4.273, 8.041], [8.825, 4.643, 12.443], [1.665, 0.792, 5.653], [4.1, 7.478, 11.077], [7.495, 1.552, 10.27], [1.586, 2.216, 6.416], [7.242, 5.016, 9.858], [0.578, 9.214, 10.919], [2.336, 8.826, 7.152], [8.336, 0.495, 9.328], [1.726, 3.284, 9.879], [7.77, 0.373, 6.254], [4.191, 5.452, 5.782], [7.19, 2.546, 12.617], [1.474, 7.513, 7.628], [2.865, 2.361, 12.028], [8.383, 5.905, 6.076], [7.542, 0.557, 7.85], [5.347, 9.317, 7.602], [9.937, 8.491, 5.866], [5.214, 8.133, 8.717], [2.143, 9.734, 5.791], [0.792, 4.139, 12.074], [7.1, -0.013, 12.598], [4.068, 8.458, 9.781], [0.728, 0.273, 10.466], [5.153, 6.782, 7.801], [8.458, 3.424, 7.941], [2.425, 0.423, 10.366], [2.932, 2.97, 8.856], [5.071, 0.955, 11.618], [5.375, 6.476, 6.204], [7.482, 7.16, 11.446], [8.534, 5.994, 7.701], [2.678, 7.008, 11.631], [9.028, 3.075, 6.443], [3.763, 5.863, 14.357], [9.757, 4.75, 9.897], [8.937, 9.77, 5.955], [9.365, 7.628, 9.671], [9.098, 7.178, 5.329], [3.725, 9.862, 5.35], [1.899, 6.135, 6.849], [10.023, 0.566, 9.31], [8.52, 4.809, 8.811], [6.567, 5.81, 11.132], [2.922, 4.879, 6.61], [5.168, 9.394, 5.973], [10.449, 7.977, 7.32], [7.939, 8.122, 10.21], [0.84, 8.941, 5.087], [6.726, 7.991, 9.203], [0.433, 1.526, 11.481], [9.641, 2.66, 13.952], [1.42, 2.834, 11.414], [6.382, 10.398, 5.54], [2.355, 1.893, 7.802], [0.324, 7.679, 10.377], [4.147, 2.305, 9.679], [6.771, 1.272, 11.703], [8.192, 1.866, 5.746], [3.65, 1.414, 10.938], [2.261, 3.598, 5.818], [1.436, 7.293, 9.238], [8.988, 4.465, 5.591], [10.074, 5.055, 11.483], [8.322, 3.418, 13.424], [3.416, 2.413, 23.41], [1.159, 7.647, 14.376], [2.127, 4.166, 23.78], [1.61, 9.364, 19.39], [0.75, 4.165, 22.311], [-0.372, 9.415, 22.014], [7.408, 5.908, 21.82], [7.402, 9.41, 21.819], [0.246, 0.855, 17.126], [3.412, 9.413, 23.411], [9.199, 6.023, 15.417], [4.881, 5.914, 22.013], [4.566, 7.663, 23.832], [6.228, 4.106, 20.202], [2.154, 9.413, 21.828], [3.264, 3.738, 17.106], [3.294, 0.241, 18.882], [-0.205, 5.957, 19.682], [8.086, 1.097, 15.904], [7.372, 7.662, 23.772], [6.239, 7.972, 20.122], [5.95, 0.635, 20.188], [0.749, 7.666, 22.312], [1.084, 0.766, 20.15], [2.121, 0.663, 23.782], [8.919, 10.578, 17.402], [2.109, 2.775, 15.81], [3.418, 5.913, 23.408], [8.489, 1.596, 18.885], [6.001, 4.164, 22.306], [7.284, 9.432, 18.308], [9.813, 7.666, 23.836], [4.568, 4.164, 23.833], [2.124, 7.666, 23.784], [9.928, 9.485, 18.99], [4.98, 0.789, 14.88], [8.661, 9.413, 23.403], [2.158, 5.917, 21.827], [-0.37, 2.415, 22.014], [4.877, 9.415, 22.016], [8.696, 7.114, 20.058], [8.663, 2.414, 23.404], [6.292, 1.943, 15.981], [0.288, 2.064, 15.466], [4.564, 0.664, 23.835], [2.789, 1.991, 19.794], [7.371, 0.666, 23.768], [9.811, 0.664, 23.832], [8.275, 8.971, 19.998], [7.443, 3.786, 14.798], [7.374, 4.166, 23.781], [0.91, 7.604, 20.165], [5.994, 0.665, 22.303], [7.404, 2.422, 21.82], [5.172, 9.688, 18.999], [-0.367, 5.916, 22.019], [9.815, 4.162, 23.834], [9.881, 3.395, 16.894], [0.747, 0.665, 22.31], [8.662, 5.912, 23.406], [-0.026, 6.018, 17.76], [1.368, 0.441, 14.716], [5.997, 7.665, 22.302], [1.95, 8.709, 17.381], [3.701, 7.147, 17.908], [6.38, 6.167, 15.702], [4.647, 8.311, 12.377], [2.156, 2.411, 21.828], [6.416, 2.408, 19.126], [4.878, 2.415, 22.015], [-0.41, 2.88, 18.809], [8.786, 4.471, 19.033], [2.906, 7.407, 13.594], [3.548, 8.346, 19.471], [7.661, 6.463, 17.795], [2.684, 5.595, 17.15], [8.894, 8.793, 16.37], [5.522, 9.766, 13.597], [4.3, 2.914, 18.817], [5.086, 6.29, 10.618], [0.093, 6.592, 11.579], [6.975, 7.959, 16.493], [6.598, 8.736, 14.75], [5.072, 6.0, 18.595], [0.129, 7.384, 16.151], [2.895, -0.021, 15.964], [1.764, 2.868, 18.427], [8.368, 4.831, 16.744], [0.528, 4.15, 20.213], [3.645, 9.027, 14.654], [6.832, 5.94, 19.574], [5.702, 0.952, 17.62], [5.031, 8.551, 17.22], [6.911, 3.358, 17.415], [5.544, 4.988, 14.438], [4.819, 3.519, 15.771]]}, "run_times": ["melt and quench of 2 cells with the learned potential PET-MAD, 64 runs (168 atoms): 2,177 to 7,781 s each on 4 vCPUs (AMD EPYC, Intel Xeon).", "r²SCAN relaxation, 128 runs (168 atoms): 385 to 3,536 s each on 16 vCPUs (AMD EPYC, Intel Xeon).", "HSE06 single point, 4 runs (168 atoms): 550 to 2,776 s each on 16 vCPUs (AMD EPYC, Intel Xeon)."]}